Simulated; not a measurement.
{"formula": "Sc2Ir5Sb", "space_group": "Pbam", "property": "optical response and colour of a metal", "method": {"name": "r²SCAN", "program": "dft", "known_error": "In our tests on 21 metals, its reflectance near 633 nm missed the measured one by 4 percentage points in the median, but by 19 to 28 in copper, TiN and AuAl₂, and in an earlier test by 38 in VN."}, "notes": ["The spectrum is that of independent particles, without local fields or spin–orbit coupling. The free electrons' damping isn't calculated, but taken as 0.1 eV. The transitions between bands are smeared by 0.1 eV, and their lifetimes, which would smooth peaks and dips, are left out.", "A reflectance is a flat surface's at normal incidence, and the colour is that of its mirror reflection in daylight. They and ε are means over polarisations. The film is free-standing and has that mean ε, and the sunlight is AM1.5G. The sphere is far smaller than the wavelength, and a value for a range is a mean over photon energy. The dip is the lowest clear local minimum from 390 to 750 nm, and its place is only rough.", "The lowest plasmon is taken as the first energy at which ε₁ rises through zero with an ε₂ under 2, or under 5 if that zero is sharp. The strongest peak of energy loss can lie far higher. Over 8 eV ε₁ often grazes zero, so the plasmon can be many eV wide, and another zero could have counted. Its energy hasn't been tested against measurement."], "structure": {"cell": {"a": 5.568, "b": 11.067, "c": 4.091}, "sites": [["Sc", "4g", 0.1983, 0.1384, 0], ["Ir", "2b", 0, 0, 0.5], ["Ir", "4g", 0.2134, 0.3814, 0], ["Ir", "4h", 0.0422, 0.7534, 0.5], ["Sb", "2d", 0, 0.5, 0.5]], "relaxed_in": "r²SCAN", "starting_structure": "a guess, made by putting other elements into another crystal's structure, and relaxing or resizing it with learned potentials"}, "values": {"unscreened_plasma_energy_of_free_electrons_eV": 2.18, "least_unscreened_plasma_energy_over_polarisations_eV": 1.98, "polarisation_of_plasmon_and_onset": "along a", "lowest_plasmon_eV": 13.5, "interband_onset_eV": null, "reflectance_percent": {"450 nm": 59, "550 nm": 59, "633 nm": 57, "650 nm": 56}, "permittivity_at_633_nm": {"ε1": 18, "ε2": 32}, "dip_in_reflectance": {"wavelength_nm": 720, "reflectance_percent": 54}, "interband_ε2": {"0.5 eV": 43, "0.75 eV": 44, "1 eV": 34, "1.25 eV": 30, "1.5 eV": 31, "2 eV": 33, "3 eV": 22, "5 eV": 12}, "colour_CIELAB": {"L*": 81, "a*": -1, "b*": 0, "C*": 1}, "sunlight_absorbed_by_an_opaque_piece_percent": 43, "daylight_through_a_10_nm_film_percent": 12, "width_of_hyperbolic_range_eV": 0.0, "absorption_of_a_small_sphere_in_water_um2_per_um3": {"400 to 700 nm": 8.2, "700 to 1350 nm": 3.2}, "mean_interband_ε2_from_800_to_2500_nm": 36}, "ground_state": {"method": "r²SCAN", "program": "dft", "energy_above_hull_meV_per_atom": 0, "magnetic_order": "none"}, "notes_on_the_results": {"notes": ["The free electrons' plasma energy is 2.18 eV (2.4 along a, 2.0 along b and 2.1 along c). The plasmon is given for light polarised along a, where the crystal conducts best. That polarisation's ε₁ first rises through zero at 0.45 eV, but with an ε₂ of 64 that is too damped to count as a plasmon. The lowest zero that is sharp, or has little loss, is the plasmon at 13.50 eV.", "Up to 8 eV, the mean ε₂ of the transitions between bands has a local peak of 35 at 2.2 eV. For light polarised along a, the ε₂ of the transitions between bands is already over 1 at 0.3 eV, the lowest energy that is looked at, so no onset is given. A clear window, in which it stays under 1 just above the plasmon, is looked for only where the plasmon lies under 5 eV.", "At 633 nm, depending on the polarisation, it reflects 57% along a, 58% along b and 55% along c, a contrast of 3 points.", "The absorption of a small sphere of it in water has no strong, clear peak between 0.5 and 5 eV, but rises to 47 μm² per μm³ by 5 eV. The sphere's plasmon needs ε₁ near −3.5 and a small ε₂.", "From 2.54 eV to 3.56 eV, ε₁ is negative for one polarisation and positive for another, and that is the widest of several such stretches. But to count as hyperbolic it has to be larger in size than ε₂ in both, and no such range is 0.05 eV wide. Within that stretch it comes nearest at 2.79 eV, where ε is −6.4 + 28i along a, −3.8 + 28i along b and 5.5 + 25i along c."]}, "run_times": {"this_property": ["r²SCAN single point with independent-particle optics (16 atoms, 240 k-points, 120-point k-mesh for the optics, 270 bands, k·p interpolation between the k-points): 2.8 min on 4 vCPUs (AMD EPYC)."]}}